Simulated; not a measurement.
{"formula": "Sb2S3", "space_group": "Pnma", "property": "a dopant's or impurity's charge states, levels and formation energy", "of": {"defect": "Na on Sb's site", "site": ["Sb", "4c", 0.029, 0.25, 0.1735]}, "series": ["Guests on Sb's site in Sb2S3 (Pnma)", "Na on Sb's site in different crystals"], "results": {"r²SCAN+rVV10": {"method": {"name": "r²SCAN+rVV10 supercell at one k-point, searched from several starting structures in PBEsol, corrected for its size, and set against HSE06's band edges, with the energies of the states that are stable or nearly so from a larger supercell of 120 atoms at four k-points", "program": "VASP 6.6.1 for the supercells and the alignment of the band edges, and our DFT code for the host's permittivities, gap in HSE06 and competing phases, with our own scripts for the search, the relaxations and the size correction", "known_error": "As it's run here, against 16 measured levels of s and p elements on a site (12 in Si or Ge), this method was 0.09 eV off on average, or 7% of the gap (34% at worst), where guessing mid-gap is 31% off. That passed our mark. It gave no value for 2 more. The tests of the method as it's run here weren't blind: the calculation, and our rules for which values count, were refined after results on those cases had been seen, though nothing was fitted to them. Formation energies were checked only for 8 interstitial 3d metals in Si, and were 0.43 eV (16%) from measured ones on average, and mostly too low.", "formation_energies": "They are VASP's, all raised by 0.02 eV, which is our DFT code's difference from it on single points at a charge of −2, each with its own elements. That is because VASP's PAW files here are lighter."}, "values": {"host_band_gap_in_HSE06_eV": 1.83, "stable_charges": [2, 0, -2], "further_charges_may_be_stable": true, "transition_levels": [{"charges": "+2/0", "above_valence_band_eV": 0.28, "below_conduction_band_eV": 1.55}, {"charges": "0/-2", "above_valence_band_eV": 0.54, "below_conduction_band_eV": 1.29}], "formation_energy_with_fermi_level_at_valence_band_top_eV": {"+2": 0.27, "+1": 0.64, "0": 0.82, "-2": 1.9}, "formation_energy_with_fermi_level_in_mid_gap_eV": 0.07, "growth_for_these_energies": {"favours_the_defect": "most", "chemical_potentials_from_elements_at_0_K_eV": {"Na": -2.45, "Sb": -0.8}, "in_equilibrium_with": ["elemental S", "solid NaSbS₂ from the Materials Project"]}}, "bader_charges": {"method": "Bader's partition of r²SCAN+rVV10's density in our DFT code, on VASP's structures and spins, in units of e. They are usually much smaller than formal charges.", "by_the_cell's_charge": {"+2": {"guest": 0.85, "atom_that_it_replaces": 1.28, "nearest_neighbours": [{"element": "Sb", "count": 1, "mean_charge": 1.25, "in_the_perfect_crystal": 1.28}, {"element": "S", "count": 5, "mean_charge": -0.73, "in_the_perfect_crystal": -0.86}]}, "0": {"guest": 0.87, "atom_that_it_replaces": 1.28, "nearest_neighbours": [{"element": "S", "count": 7, "mean_charge": -0.79, "in_the_perfect_crystal": -0.86}]}, "−2": {"guest": 0.86, "atom_that_it_replaces": 1.28, "nearest_neighbours": [{"element": "S", "count": 6, "mean_charge": -0.93, "in_the_perfect_crystal": -0.86}]}}}, "second_code": {"method": "Our DFT code repeated the stable states in r²SCAN+rVV10 as single points on VASP's structures and spins, with its own PAW files and its own energies of the elements. It then searched each for a lower electronic state, with the spin free and the atoms held. The structures, the band edges, any change in a larger supercell and any hydrogen-like estimate are taken from the first calculation, so those aren't checked.", "levels_above_valence_band": {"(+2/0)": {"VASP_eV": 0.28, "dft_eV": 0.28, "difference_as_percent_of_the_gap": 0.0}, "(0/−2)": {"VASP_eV": 0.54, "dft_eV": 0.53, "difference_as_percent_of_the_gap": -0.4}}, "formation_energy_from_the_elements_in_mid_gap": {"VASP_eV": -1.61, "dft_eV": -1.58, "difference_as_percent": 1.4}, "search_by_charge": {"+2": "It found no state more than 0.05 eV lower.", "0": "It found no state more than 0.05 eV lower.", "−2": "It found no state more than 0.05 eV lower."}}}, "HSE06": {"method": {"name": "HSE06 supercell at one k-point, with the atoms relaxed from where r²SCAN+rVV10 left them after a search in PBEsol, and corrected for its size, with r²SCAN+rVV10's changes of energy in a larger supercell of 120 atoms at four k-points", "program": "Our DFT code, after the semilocal runs in VASP 6.6.1, with our own scripts for the search, the relaxations and the size correction", "known_error": "As it's run here, against 18 measured levels of s and p elements on a site (13 in Si or Ge), this method was 0.08 eV off on average, or 9% of the gap (36% at worst), and mostly too high, where guessing mid-gap is 32% off. That passed our mark. The tests of the method as it's run here weren't blind: the calculation, and our rules for which values count, were refined after results on those cases had been seen, though nothing was fitted to them."}, "values": {"host_band_gap_eV": 1.84, "stable_charges": [2, 0, -2], "transition_levels": [{"charges": "+2/0", "above_valence_band_eV": 0.34, "below_conduction_band_eV": 1.5}, {"charges": "0/-2", "above_valence_band_eV": 0.59, "below_conduction_band_eV": 1.24}]}}, "DD-RSH-CAM": {"method": {"name": "DD-RSH-CAM supercell at one k-point, with the atoms relaxed from where r²SCAN+rVV10 left them after a search in PBEsol, and corrected for its size, with r²SCAN+rVV10's changes of energy in a larger supercell of 120 atoms at four k-points", "program": "Our DFT code, after the semilocal runs in VASP 6.6.1, with our own scripts for the search, the relaxations and the size correction", "known_error": "As it's run here, against 16 measured levels of s and p elements on a site (13 in Si or Ge), this method was 0.10 eV off on average, or 10% of the gap (42% at worst), and mostly too high, where guessing mid-gap is 31% off. That passed our mark. It gave no value for 2 more. The tests of the method as it's run here weren't blind: the calculation, and our rules for which values count, were refined after results on those cases had been seen, though nothing was fitted to them."}, "values": {"host_band_gap_eV": 1.81, "stable_charges": [2, 0, -2], "transition_levels": [{"charges": "+2/0", "above_valence_band_eV": 0.34}, {"charges": "0/-2", "above_valence_band_eV": 0.58, "below_conduction_band_eV": 1.23}]}}}, "formation_energy_from_the_elements_in_mid_gap": {"about": "The guest comes from its element at 0 K, and any atom that it replaces returns to its own, so no compound limits their chemical potentials. The Fermi level is in the middle of HSE06's gap, and each method has its own lowest charge there. The elements have r²SCAN's structures and magnetic orders in each method, but for weak moments and moves worth under 0.05 eV, and any change that r²SCAN found in a larger supercell is added in each. Unless it's noted otherwise, the r²SCAN and rev-vdW-DF2 values are VASP's, shifted by our DFT code's difference from it on single points in r²SCAN. The HSE06 value comes from the same code and supercells as its levels, with no dispersion forces. The rev-vdW-DF2 value comes from single points in VASP on r²SCAN's structures and spins, at each charge within 0.5 eV of the lowest in r²SCAN. HSE06's and rev-vdW-DF2's formation energies haven't been checked against measurements.", "r²SCAN+rVV10": {"program": "VASP, shifted towards our DFT code", "charge": -2, "energy_eV": -1.58}, "HSE06": {"program": "our DFT code", "charge": -2, "energy_eV": -1.48, "by_charge_with_fermi_level_at_valence_band_top_eV": {"+2": -1.5, "0": -0.83, "−2": 0.35}}, "rev-vdW-DF2": {"program": "VASP, shifted towards our DFT code", "charge": -2, "energy_eV": -1.32}, "agreement": {"on_the_sign": "they agree", "spread_eV": 0.26, "spread_as_percent_of_the_mean_size": 18}}, "explaining_quantities": {"about": "These are for the first supercell, and the charges that came out stable, except those whose energy is only an estimate. Each functional relaxes from the last one's structure, and stops once it's predicted to gain under 8 meV more (16 in r²SCAN, after its first step), so distances may be a few hundredths of an Å off its own minimum, or still the last one's. One k-point can split bonds that should be equal, by as much as 6% for a soft centre in a narrow gap, and so a splitting of that size doesn't show a real distortion. A guest's move off its site may be false too. Orbitals are Kohn–Sham ones at the supercell's one k-point, which misses the band edges, and count from that functional's own valence-band top with no correction for the cell's charge, so they aren't transition levels. The nearest atoms needn't all be bonded.", "host_band_edges_on_r²SCAN+rVV10's_structure_with_the_mean_potentials_aligned": {"r²SCAN+rVV10": {"valence_band_top_eV": 0.0, "conduction_band_bottom_eV": 1.45}, "HSE06": {"valence_band_top_eV": -0.23, "conduction_band_bottom_eV": 1.6}}, "host_static_permittivity_in_r²SCAN_principal_values": [11.1, 76.5, 126.2], "r²SCAN+rVV10": {"moments_and_shares": "within VASP's atomic spheres", "nearest_atoms_of_the_replaced_atom_Å": {"S": [2.53, 2.54, 2.55, 3.11, 3.13, 3.16]}, "by_charge": {"+2": {"nearest_atoms_Å": {"S": [2.69, 2.7, 2.73, 2.78, 2.87], "Sb": [3.18]}, "guest_off_its_site_Å": 1.68, "largest_move_of_a_host_atom_Å": 2.26, "the_cell's_moment_μB": 0, "highest_filled_orbital": {"eV": -0.1, "percent_on_the_guest": 0}, "lowest_empty_orbital": {"percent_on_the_guest": 0}}, "0": {"nearest_atoms_Å": {"S": [2.79, 2.83, 2.85, 2.92, 2.96, 3.07, 3.12]}, "guest_off_its_site_Å": 0.68, "largest_move_of_a_host_atom_Å": 0.9, "the_cell's_moment_μB": 0, "highest_filled_orbital": {"eV": -0.08, "percent_on_the_guest": 0}, "lowest_empty_orbital": {"eV": 1.67, "percent_on_the_guest": 0}}, "-2": {"nearest_atoms_Å": {"S": [2.8, 2.86, 2.86, 2.88, 3.13, 3.14]}, "guest_off_its_site_Å": 0.26, "largest_move_of_a_host_atom_Å": 0.26, "the_cell's_moment_μB": 0, "highest_filled_orbital": {"eV": -0.02, "percent_on_the_guest": 0}, "lowest_empty_orbital": {"eV": 1.82, "percent_on_the_guest": 0}}}}, "HSE06": {"moments_and_shares": "Hirshfeld's and Voronoi's, in our DFT code", "nearest_atoms_of_the_replaced_atom_Å": {"S": [2.51, 2.53, 2.53, 3.12]}, "by_charge": {"+2": {"nearest_atoms_Å": {"S": [2.69, 2.71, 2.76, 2.79, 2.88], "Sb": [3.2]}, "guest_off_its_site_Å": 1.7, "largest_move_of_a_host_atom_Å": 2.27, "the_cell's_moment_μB": 0, "highest_filled_orbital": {"eV": -0.15, "percent_on_the_guest": 0}, "lowest_empty_orbital": {"eV": 2.0, "percent_on_the_guest": 0}}, "0": {"nearest_atoms_Å": {"S": [2.8, 2.84, 2.86, 2.93, 2.95, 3.1, 3.13]}, "guest_off_its_site_Å": 0.69, "largest_move_of_a_host_atom_Å": 0.94, "the_cell's_moment_μB": 0, "highest_filled_orbital": {"eV": -0.15, "percent_on_the_guest": 0}, "lowest_empty_orbital": {"eV": 2.17, "percent_on_the_guest": 0}}, "-2": {"nearest_atoms_Å": {"S": [2.8, 2.86, 2.86, 2.92, 3.13, 3.14]}, "guest_off_its_site_Å": 0.28, "largest_move_of_a_host_atom_Å": 0.28, "the_cell's_moment_μB": 0, "highest_filled_orbital": {"eV": -0.06, "percent_on_the_guest": 0}, "lowest_empty_orbital": {"eV": 2.23, "percent_on_the_guest": 0}}}}, "DD-RSH-CAM": {"moments_and_shares": "Hirshfeld's and Voronoi's, in our DFT code", "nearest_atoms_of_the_replaced_atom_Å": {"S": [2.51, 2.53, 2.53, 3.12]}, "by_charge": {"+2": {"nearest_atoms_Å": {"S": [2.69, 2.7, 2.76, 2.78, 2.88], "Sb": [3.21]}, "guest_off_its_site_Å": 1.69, "largest_move_of_a_host_atom_Å": 2.27, "the_cell's_moment_μB": 0, "highest_filled_orbital": {"eV": -0.16, "percent_on_the_guest": 0}, "lowest_empty_orbital": {"eV": 1.96, "percent_on_the_guest": 0}}, "0": {"nearest_atoms_Å": {"S": [2.79, 2.84, 2.86, 2.93, 2.95, 3.1, 3.12]}, "guest_off_its_site_Å": 0.69, "largest_move_of_a_host_atom_Å": 0.94, "the_cell's_moment_μB": 0, "highest_filled_orbital": {"eV": -0.15, "percent_on_the_guest": 0}, "lowest_empty_orbital": {"eV": 2.13, "percent_on_the_guest": 0}}, "-2": {"nearest_atoms_Å": {"S": [2.8, 2.86, 2.86, 2.91, 3.13, 3.14]}, "guest_off_its_site_Å": 0.27, "largest_move_of_a_host_atom_Å": 0.28, "the_cell's_moment_μB": 0, "highest_filled_orbital": {"eV": -0.08, "percent_on_the_guest": 0}, "lowest_empty_orbital": {"eV": 2.21, "percent_on_the_guest": 0}}}}}, "structure": {"host": {"relaxed_in": "r²SCAN+rVV10", "relaxed_by": "our DFT code", "cell": {"a": 11.467, "b": 3.841, "c": 11.223}, "sites": [["Sb", "4c", 0.029, 0.25, 0.1735], ["Sb", "4c", 0.3524, 0.25, 0.9652], ["S", "4c", 0.0497, 0.25, 0.6223], ["S", "4c", 0.2047, 0.25, 0.3092], ["S", "4c", 0.3759, 0.25, 0.561]], "starting_structure": "a calculated one from the Materials Project"}, "defect_in_r²SCAN+rVV10": {"supercell_vectors_Å": [[0.0, 0.0, -11.223], [0.0, -11.467, 0.0], [-11.522, 0.0, 0.0]], "the_16_nearest_atoms_from_the_guest_by_charge_Å": {"+2": [["S", 0.99, -2.48, -0.31], ["S", 1.83, 1.82, -0.78], ["S", 0.89, -0.43, 2.55], ["S", -0.94, 0.41, -2.58], ["S", -1.03, 2.39, 1.22], ["Sb", -2.85, 1.41, -0.1], ["Sb", -0.93, -3.16, 1.49], ["S", 2.75, 0.7, -2.32], ["Sb", -1.04, 0.91, 3.47], ["S", -2.85, -2.42, -0.3], ["S", -2.94, -0.45, 2.46], ["S", 1.05, 3.43, -1.75], ["Sb", 0.82, -0.69, -4.27], ["Sb", 2.94, -3.06, 1.41], ["Sb", -0.98, 2.71, -3.53], ["S", -0.96, -3.27, -3.14]], "0": [["S", -1.86, 1.94, 0.75], ["S", -0.16, -1.06, 2.62], ["S", 1.69, -0.38, -2.26], ["S", 1.93, 1.7, 1.38], ["S", -0.86, 2.69, -0.92], ["S", -0.19, -3.06, -0.14], ["S", -2.13, -0.28, -2.27], ["Sb", 3.72, 0.63, 0.15], ["Sb", -3.98, 0.66, -0.12], ["Sb", 1.76, 0.11, 3.68], ["Sb", 1.84, 1.82, -3.28], ["Sb", -2.15, 2.03, -3.13], ["Sb", -0.12, -1.42, -4.12], ["Sb", 1.74, -3.74, 1.63], ["Sb", -2.02, 0.01, 4.07], ["Sb", -2.12, -3.68, 1.62]], "-2": [["S", -0.01, 2.28, -1.63], ["S", -2.1, 1.39, 1.35], ["S", 2.11, 1.38, 1.36], ["S", -0.01, -1.5, 2.46], ["S", 1.9, -0.66, -2.4], ["S", -1.91, -0.66, -2.39], ["S", -0.01, -3.51, -0.28], ["Sb", -3.83, 0.32, 0.04], ["Sb", 3.83, 0.32, 0.05], ["Sb", 1.84, 1.65, -3.27], ["Sb", -1.83, 1.65, -3.27], ["Sb", 1.91, -0.39, 3.72], ["Sb", -1.94, -0.4, 3.72], ["Sb", -0.01, -1.73, -4.16], ["Sb", 0.0, 3.93, 2.23], ["S", 3.83, 2.28, -1.59]]}}}, "notes": {"on all the methods": ["Charges from +2 to −2 were calculated, in a supercell of 60 atoms whose images lie 11.2 Å apart. There, at one mean-value k-point, away from Γ, VASP relaxed 85 defect structures with PBEsol, and then, with r²SCAN+rVV10, the best at each charge that the defect held. A relaxation stops, often at its first step in the second functional, once it is predicted to gain under 4 meV more in the first or 8 meV in the second (16 after its first step), and that gain is counted. One that runs out of steps may have up to 50 meV left. The size correction (after Kumagai and Oba) uses a static permittivity of 11 to 126 by axis. Of the structures in PBEsol, 40 began from random distortions on the reported site, at charges of +2, +1, 0 and −2, and 25 of these came to no usable end. Where PBEsol left other forms near the best there, the lowest few were relaxed in r²SCAN+rVV10 too. Last, nine in PBEsol began from the best structure of a nearby charge. That stage found no clearly lower state that is counted. Each of two sites of Sb had its own search through the charges. The numbers here are for the site Sb1, on which the defect costs least in r²SCAN+rVV10, to within 0.05 eV, at a charge of 0.", "The levels on the other site are only for information, and are from r²SCAN+rVV10's energies in the first supercell, counted from HSE06's valence-band top. On Sb2 it costs 0.11 eV more in mid-gap, and has (0/−2) unsettled at 0.51 eV. So a lower state on another site may have been missed.", "This Na has no valence electron left to give once the defect's charge is −2, so at 0 and +2 the further holes are on the host's atoms.", "Only the nearest neighbours are listed, so longer bonds may be left out.", "An element's sites are numbered in the order in which the structure lists them.", "Every value leaves out spin–orbit coupling, which in r²SCAN+rVV10 narrows the host's gap by 0.06 eV (4%).", "The host was relaxed with its symmetry kept. On a coarser k-mesh that both codes took, VASP's gap with the supercell's PAW files differs from our DFT code's in HSE06 by −0.042 eV (−2.3%), and in DD-RSH-CAM by −0.082 eV (−4.5%). The conduction-band bottom is set by our DFT code's gap, so depths below it from VASP's cells would change by as much against VASP's own.", "DD-RSH-CAM's share of exact exchange comes from the electronic permittivity in r²SCAN, and wasn't made self-consistent. Fitted to the screening in the random-phase approximation on r²SCAN's bands, its inverse range is 1.24 Å⁻¹.", "The search can still miss a lower structure. In 91 settled defects of a random sample, twelve further random starting structures at each charge that they held lowered the least energy at some Fermi level by over 0.1 eV in 11, in r²SCAN's first supercell. The median of those falls was 0.4 eV (17% of the gap), and the largest 1.9 eV. Counting unstable charges too, 27 of 424 states fell by over 0.1 eV. This record's values include no such further random structures.", "To scale any error here, 0.1 eV is 5.5% of this crystal's gap in HSE06. The tests and other runs of ours that the methods' notes cite mostly used earlier builds of the programs."], "on r²SCAN+rVV10": ["Aligned by the mean electrostatic potential, HSE06's valence-band top lies 0.23 eV below r²SCAN+rVV10's, and its conduction-band bottom 0.15 eV above r²SCAN+rVV10's, whose gap is 1.45 eV with the supercell's settings. Unless it is said below, a deep level stays put while those edges move, so its depth changes by that edge's shift.", "With r²SCAN+rVV10, VASP also relaxed the states that are stable or nearly so in a larger supercell, of 120 atoms whose images lie 16.0 Å apart, and corrected them likewise. That changed their energies by −0.04 eV at +2, −0.01 eV at +1, −0.07 eV at 0, −0.05 eV at −1, +0.09 eV at −1 with the hole trapped and −0.05 eV at −2. In that cell they and the perfect crystal were last relaxed with four k-points in place of one, which by itself changed their energies by up to 0.01 eV, except that a state with a trapped or a widely spread carrier kept one, and takes that change from a state without it. The results include those changes, while the structures and the relaxation that follows a capture are the first cell's. Any other charge takes the change of the nearest one that was repeated without a trapped carrier. Counting from the valence-band top, the first cell alone gave (+2/0) at 0.29 eV; (0/−2) at 0.53 eV.", "The level (+2/0) takes more than one electron at once, but there the charge +1 lies 0.09 eV higher, so near that a negative U isn't shown. The level (0/−2) takes more than one electron at once (negative U), and there the charge −1 lies 0.47 eV higher with its hole self-trapped (and its self-interaction taken out).", "At a charge of −2, it has 6 S at 2.80 to 3.14 Å, where Sb had 5 S at 2.53 to 3.12 Å, and lies 0.3 Å off the site. At a charge of 0, it has 7 S at 2.79 to 3.12 Å, where Sb had 4 S at 2.53 to 3.12 Å, and lies 0.7 Å off the site, and one S atom has moved 0.9 Å off its site, and two S have formed a bond of 2.08 Å. At a charge of +2, it has 5 S at 2.69 to 2.87 Å and 1 Sb at 3.18 Å, where Sb had 3 S at 2.54 Å (of which 1 S is now 3.99 Å away), and lies 1.7 Å off the site, and one S atom has moved 2.3 Å towards the defect's site, and two S have formed a bond of 2.04 Å.", "Its luminescence isn't settled, since with the atoms held the charge of +1 didn't stay on the defect, so these numbers are only for information. Of that relaxation, 0.08 eV is the correction for the cell's size, mostly for the ions' polarisation beyond it. The motion and its forces are only those within the cell. An atom moves by 1.5 Å or more, even to the nearest copy of the final structure. The two states' parabolas cross 0.00 eV up, which is the classical barrier to capture without light. Any error in HSE06's gap passes into these energies. That isn't among the levels above, since the state at a charge of +1 misses being stable by 0.09 eV where it comes nearest. In that state, with one unpaired electron and 68% of the atoms' spin on two S, it has 7 S at 2.83 to 3.01 Å, where Sb had 4 S at 2.53 to 3.12 Å, and lies 0.8 Å off the site, and one S atom has moved 1.2 Å off its site, and two S have formed a bond of 1.99 Å.", "That near the valence-band top, and at so high a charge, (+2/0) may not lie in the gap at all, given the error of the correction for the cell's size.", "With the Fermi level at the valence-band top, the formation energy is 1.83 eV at a charge of −1. By these runs that charge is never stable.", "With the Fermi level less than 0.88 eV below the conduction-band bottom its energy is below zero, so it would form until it had pushed the Fermi level back.", "The chemical potentials rest on energies at 0 K in r²SCAN+rVV10, by our DFT code, of the elements, the host and any competing phases, each relaxed within its symmetry and searched for lower magnetic states in small cells. Those phases were picked from lists of known and predicted crystals by earlier calculations and learned potentials' estimates, so one may have been missed. Unmeasured cells that seem to be only the host with a little of the guest weren't counted."], "on HSE06": ["Our DFT code then relaxed the perfect cell and six of the defect's structures in HSE06, on the same lattice but without dispersion forces. The perfect cell's atoms moved by up to 0.03 Å, which gained 0.14 eV, and the defect's structures were given the same moves beforehand. The valence-band top and the gap of 1.84 eV are HSE06's by our DFT code for the crystal's own cell, whose atoms were relaxed likewise, but on a k-mesh and with its symmetry kept. That widened the gap by 0.01 eV.", "At each structure's end our DFT code searched for a lower electronic state, with the net spin free. The atoms were held in that search, so it can miss a state that is lower only once they have moved. For the states that count it found none more than 0.03 eV lower.", "With r²SCAN+rVV10, VASP also relaxed the states that are stable or nearly so in a larger supercell, of 120 atoms whose images lie 16.0 Å apart, and corrected them likewise. That changed their energies by −0.04 eV at +2, −0.01 eV at +1, −0.07 eV at 0, +0.09 eV at −1 and −0.05 eV at −2. In that cell they and the perfect crystal were last relaxed with four k-points in place of one, which by itself changed their energies by up to 0.01 eV, except that a state with a trapped or a widely spread carrier kept one, and takes that change from a state without it. HSE06 wasn't run in that cell, and its energies at those charges are given the same changes. Any other charge takes the change of the nearest one that was repeated without a trapped carrier. Where its own hole is spread and not trapped, that state takes the change of the one without it.", "As the Fermi level rises through the gap, the defect's charge goes from +2 to 0, then −2. (+2/0) lies 0.34 eV above the valence-band top and 1.50 eV below the conduction-band bottom. It takes more than one electron at once (negative U), and there the charge +1 lies 0.23 eV higher. (0/−2) lies 0.59 eV above the valence-band top and 1.24 eV below the conduction-band bottom. It takes more than one electron at once (negative U), and there the charge −1 lies 0.58 eV higher by a hydrogen-like estimate.", "Counting from the valence-band top, the study from r²SCAN+rVV10's energies, in HSE06's gap of 1.83 eV on r²SCAN's structure, has (+2/0) at 0.28 eV; (0/−2) at 0.54 eV.", "At a charge of −2, it has 6 S at 2.80 to 3.14 Å, where Sb had 5 S at 2.50 to 3.13 Å, and lies 0.3 Å off the site. At a charge of 0, it has 7 S at 2.80 to 3.13 Å, where Sb had 4 S at 2.50 to 3.13 Å, and lies 0.7 Å off the site, and one S atom has moved 0.9 Å off its site, and two S have formed a bond of 2.09 Å. At a charge of +2, it has 5 S at 2.69 to 2.88 Å and 1 Sb at 3.20 Å, where Sb had 3 S at 2.50 to 2.53 Å (of which 1 S is now 3.99 Å away), and lies 1.7 Å off the site, and one S atom has moved 2.3 Å towards the defect's site, and two S have formed a bond of 2.04 Å.", "The defect's own relaxation in HSE06 gained 0.04 eV at +2, 0.06 eV at +1, 0.04 eV at 0, 0.04 eV at −1 and 0.02 eV at −2.", "The following capture's numbers are only for information, and aren't settled, since one of its two states isn't counted as stable. At a charge of +2 the defect can capture an electron from the conduction-band bottom, which frees 1.27 eV. Its luminescence isn't settled, since with the atoms held the charge of +1 didn't stay on the defect, so these numbers are only for information. Of that relaxation, 0.07 eV is the correction for the cell's size, mostly for the ions' polarisation beyond it. The motion and its forces are only those within the cell. An atom moves by 1.5 Å or more, even to the nearest copy of the final structure. The two states' parabolas cross 0.01 eV up, which is the classical barrier to capture without light. Any error in HSE06's gap passes into these energies. This capture is at the level (+2/+1), 0.56 eV above the valence-band top and 1.27 eV below the conduction-band bottom. That isn't among the levels above, since the state at a charge of +1 misses being stable by 0.23 eV where it comes nearest. In that state, with one unpaired electron and 80% of the atoms' spin on two S, it has 7 S at 2.84 to 3.04 Å, where Sb had 4 S at 2.50 to 3.13 Å, and lies 0.9 Å off the site, and one S atom has moved 1.3 Å off its site, and two S have formed a bond of 1.97 Å."], "on DD-RSH-CAM": ["Our DFT code then relaxed the perfect cell and six of the defect's structures in DD-RSH-CAM, on the same lattice but without dispersion forces. The perfect cell's atoms moved by up to 0.03 Å, which gained 0.10 eV, and the defect's structures were given the same moves beforehand. The valence-band top and the gap of 1.81 eV are DD-RSH-CAM's by our DFT code for the crystal's own cell, whose atoms were relaxed likewise, but on a k-mesh and with its symmetry kept. That widened the gap by 0.01 eV. DD-RSH-CAM's share of exact exchange falls from 100% at short range to 9% at long range, which is the inverse of the crystal's electronic permittivity, and is half way between at 0.4 Å.", "At each structure's end our DFT code searched for a lower electronic state, with the net spin free. The atoms were held in that search, so it can miss a state that is lower only once they have moved. For the states that count it found none more than 0.03 eV lower.", "With r²SCAN+rVV10, VASP also relaxed the states that are stable or nearly so in a larger supercell, of 120 atoms whose images lie 16.0 Å apart, and corrected them likewise. That changed their energies by −0.04 eV at +2, −0.01 eV at +1, −0.07 eV at 0, +0.09 eV at −1 and −0.05 eV at −2. In that cell they and the perfect crystal were last relaxed with four k-points in place of one, which by itself changed their energies by up to 0.01 eV, except that a state with a trapped or a widely spread carrier kept one, and takes that change from a state without it. DD-RSH-CAM wasn't run in that cell, and its energies at those charges are given the same changes. Any other charge takes the change of the nearest one that was repeated without a trapped carrier. Where its own hole is spread and not trapped, that state takes the change of the one without it.", "It takes more than one electron at once (negative U), and there the charge +1 lies 0.21 eV higher. (0/−2) lies 0.58 eV above the valence-band top and 1.23 eV below the conduction-band bottom. It takes more than one electron at once (negative U), and there the charge −1 lies 0.42 eV higher.", "Counting from the valence-band top, the study from r²SCAN+rVV10's energies, in HSE06's gap of 1.8 eV, has (+2/0) at 0.28 eV; (0/−2) at 0.54 eV. That puts (+2/0) 1.55 eV and (0/−2) 1.29 eV below HSE06's conduction-band bottom.", "At a charge of −2, it has 6 S at 2.80 to 3.14 Å, where Sb had 5 S at 2.50 to 3.13 Å, and lies 0.3 Å off the site. At a charge of 0, it has 7 S at 2.79 to 3.12 Å, where Sb had 4 S at 2.50 to 3.13 Å, and lies 0.7 Å off the site, and one S atom has moved 0.9 Å off its site, and two S have formed a bond of 2.08 Å. At a charge of +2, it has 5 S at 2.69 to 2.88 Å and 1 Sb at 3.21 Å, where Sb had 3 S at 2.50 to 2.53 Å (of which 1 S is now 3.99 Å away), and lies 1.7 Å off the site, and one S atom has moved 2.3 Å towards the defect's site, and two S have formed a bond of 2.03 Å.", "The defect's own relaxation in DD-RSH-CAM gained 0.03 eV at +2, 0.05 eV at +1, 0.03 eV at 0, 0.03 eV at −1 and 0.01 eV at −2.", "The following capture's numbers are only for information, and aren't settled, since one of its two states isn't counted as stable. At a charge of −1 the defect can capture a hole from the valence-band top, which frees 1.01 eV. Of that relaxation, 0.08 eV is the correction for the cell's size, mostly for the ions' polarisation beyond it. The motion and its forces are only those within the cell. The two states' parabolas cross 0.00 eV up, which is the classical barrier to capture without light. Any error in DD-RSH-CAM's gap passes into these energies. This capture is at the level (0/−1), 1.01 eV above the valence-band top and 0.80 eV below the conduction-band bottom. That isn't among the levels above, since the state at a charge of −1 misses being stable by 0.42 eV where it comes nearest. In that state, with one unpaired electron and 75% of the atoms' spin on one Sb and four S, it has 6 S at 2.81 to 3.08 Å, where Sb had 5 S at 2.50 to 3.13 Å, and lies 0.3 Å off the site."]}, "run_times": ["HSE06 single point, with a search for lower states, in our DFT code, 2 runs (60 atoms): 189 to 343 s each on 8 vCPUs (AMD EPYC, Intel Xeon).", "HSE06 relaxation, with a search for lower states, in our DFT code, 8 runs (60 atoms): 187 to 830 s each on 8 vCPUs (AMD EPYC, Intel Xeon).", "HSE06 band edges of the host in our DFT code, 2 runs (20 atoms): 21 to 49 s each on 16 vCPUs (AMD EPYC, Intel Xeon).", "HSE06 relaxation of the host's own cell in our DFT code (20 atoms): 162 s on 8 vCPUs (Intel Xeon).", "DD-RSH-CAM single point, with a search for lower states, in our DFT code, 2 runs (60 atoms): 117 to 290 s each on 8 vCPUs (AMD EPYC).", "DD-RSH-CAM relaxation, with a search for lower states, in our DFT code, 7 runs (60 atoms): 276 to 1,632 s each on 8 vCPUs (AMD EPYC, Intel Xeon).", "DD-RSH-CAM band edges of the host in our DFT code, 2 runs (20 atoms): 25 to 55 s each on 16 vCPUs (AMD EPYC, Intel Xeon).", "DD-RSH-CAM relaxation of the host's own cell in our DFT code (20 atoms): 129 s on 8 vCPUs (AMD EPYC).", "HSE06 single point of a reference in our DFT code, 2 runs (1 to 2 atoms): 14 to 18 s each on 8 vCPUs (AMD EPYC).", "r²SCAN+rVV10 single point, with a search for lower states, in our DFT code, 4 runs (60 atoms): 37 to 104 s each on 8 vCPUs (AMD EPYC, Intel Xeon).", "r²SCAN+rVV10 single point of a reference in our DFT code, 2 runs (1 to 2 atoms): 6 to 8 s each on 8 vCPUs (Intel Xeon)."]}